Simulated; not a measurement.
{"formula": "Sr3Au8", "space_group": "Immm", "property": "electric field gradients and quadrupole couplings", "method": {"name": "r²SCAN", "program": "dft", "known_error": "These runs use's own PAW data, which differ from the ground state's."}, "notes": ["The gradients are for atoms at rest. Vzz is the tensor's principal value of largest size. A coupling is the size of eQVzz/h, for the isotope's tabulated quadrupole moment Q (Stone, IAEA, INDC(NDS)-0833, 2021). A site's number counts its element's sites in the structure's order.", "Spin–orbit coupling is left out, which can move the gradients at and beside Au. In our tests it moved some heavy elements' by next to nothing, and Bi's in Bi₂Se₃ by over half."], "caution": "Some of these results are doubtful; see the notes after them.", "structure": {"cell": {"a": 3.984, "b": 4.59, "c": 29.176}, "sites": [["Sr", "2a", 0, 0, 0], ["Sr", "4j", 0.5, 0, 0.354], ["Au", "4i", 0, 0, 0.2572], ["Au", "4i", 0, 0, 0.4531], ["Au", "4j", 0.5, 0, 0.0966], ["Au", "4j", 0.5, 0, 0.1887]], "relaxed_in": "r²SCAN", "starting_structure": "a calculated one from the Alexandria database"}, "values": {"sites": {"Sr1": {"Vzz_1e21_V_per_m2": -1.53, "asymmetry": 0.03, "isotope": "87Sr", "quadrupole_coupling_size_MHz": 11.3, "highest_NQR_line_MHz": 1.88}, "Sr2": {"Vzz_1e21_V_per_m2": 1.94, "asymmetry": 0.1, "isotope": "87Sr", "quadrupole_coupling_size_MHz": 14.3, "highest_NQR_line_MHz": 2.38}, "Au1": {"Vzz_1e21_V_per_m2": -6.4, "asymmetry": 0.57, "Vzz_axis": "along b", "isotope": "197Au", "quadrupole_coupling_size_MHz": 84.6, "highest_NQR_line_MHz": 44.5}, "Au2": {"Vzz_1e21_V_per_m2": 26.4, "asymmetry": 0.26, "Vzz_axis": "along a", "isotope": "197Au", "quadrupole_coupling_size_MHz": 349, "highest_NQR_line_MHz": 177}, "Au3": {"Vzz_1e21_V_per_m2": 32.0, "asymmetry": 0.8, "Vzz_axis": "along a", "isotope": "197Au", "quadrupole_coupling_size_MHz": 424, "highest_NQR_line_MHz": 233}, "Au4": {"Vzz_1e21_V_per_m2": 21.1, "asymmetry": 0.99, "isotope": "197Au", "quadrupole_coupling_size_MHz": 280, "highest_NQR_line_MHz": 161}}}, "ground_state": {"method": "r²SCAN", "program": "dft", "energy_above_hull_meV_per_atom": 32, "magnetic_order": "none"}, "notes_on_the_results": {"notes": ["At Au1, a coarser mesh of k-points changes the gradient by 7%.", "By Löwdin's projections in the DFT code, Au2's d orbitals hold 9.75 electrons, and dxy + dx²−y² − (dxz + dyz)/2 − dz² is −0.02, with z along the axis of Vzz; Au3's d orbitals hold 9.74 electrons, and dxy + dx²−y² − (dxz + dyz)/2 − dz² is −0.03, with z along the axis of Vzz; Au4's d orbitals hold 9.73 electrons, and dxy + dx²−y² − (dxz + dyz)/2 − dz² is −0.02, with z along the axis of Vzz. These counts move charge from anions to cations, so they compare only between sites with like neighbours, and to about 0.03 electron. A positive imbalance makes Vzz more positive, but uneven p orbitals, which aren't counted, often outweigh it.", "The gradient at Au1, Au2, Au3 and Au4 is less sure than the known error says. Those of linear gold(I) were 11 to 38% too small, and those of square-planar gold(III) up to 1.9 mm/s off, most of all where the measured one is near zero.", "At Sr1 and Sr2, a coarser mesh of k-points may change the gradient by up to a quarter, or by 0.04 × 10²¹ V/m² where it is small.", "Where the asymmetry is near 1, Vzz's sign and axis say little."]}, "run_times": {"this_property": ["r²SCAN single point with electric field gradients (11 atoms, 880 k-points): 2.0 min on 4 vCPUs (Intel Xeon).", "r²SCAN single point with electric field gradients on a coarser k-mesh as a check (11 atoms, 392 k-points): 58 s on 4 vCPUs (Intel Xeon).", "r²SCAN single point (11 atoms, 392 k-points): 24 s on 16 vCPUs (AMD EPYC).", "Together these used 18 vCPU-minutes."]}}